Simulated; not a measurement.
{"formula": "LiTlNiF6", "space_group": "P4_2nm", "property": "Bader charges", "method": {"name": "r²SCAN+U (U = 2.4 eV on Ni), with Bader's analysis of the density", "program": "our DFT code", "known_error": "In our tests on over 100 crystals, our DFT code's and VASP's mean charges of an element differed by 0.01 e in the median, and by about 0.3 e at most, in perchlorates, where our DFT code's match a calculation with all the electrons."}, "notes": ["A Bader charge is not an oxidation state: in a salt it's usually smaller, and in an alloy it also counts how the atoms share the space.", "Our own script averages the atoms' charges, and gives any maximum of the density on a bond between two like atoms of a non-metal or metalloid to those atoms.", "The values leave out spin–orbit coupling.", "The remaining notes are on the crystal's structure and ground state.", "In our tests on five chlorides and bromides, the gap in r²SCAN with a U was up to 1.5 eV too narrow. We have tested no fluoride, whose gap may be several eV too narrow.", "r²SCAN+U can choose the wrong magnetic order, or give one to a crystal that really has none."], "values": {"mean_charges_e": {"Li": 0.93, "Tl": 1.95, "Ni": 1.51, "F": -0.73}, "mean_basin_volumes_Å3": {"Li": 3.1, "Tl": 14.9, "Ni": 8.8, "F": 14.0}}, "structure": {"cell": {"a": 4.814, "c": 9.574}, "sites": [["Li", "2a", 0, 0, 0], ["Tl", "2a", 0, 0, 0.3331], ["Ni", "2a", 0, 0, 0.6673], ["F", "4c", 0.1826, 0.1826, 0.8319], ["F", "4c", 0.1991, 0.1991, 0.5119], ["F", "4c", 0.2053, 0.2053, 0.1594]], "relaxed_in": "r²SCAN+U (U = 2.4 eV on Ni)", "starting_structure": "a calculated one from the Alexandria database"}, "ground_state": {"method": "r²SCAN+U", "program": "our DFT code", "energy_above_hull_meV_per_atom": 27, "magnetic_order": "antiferromagnetic"}, "run_times": {"this_property": ["Our DFT code, r²SCAN+U single point with Bader charges (36 atoms, 96 k-points, spin-polarised): 2.0 min on 16 vCPUs (Intel Xeon)."]}}